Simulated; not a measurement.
{"conductor": "Ni2Si (δ phase)", "space_group": "Pnma (62)", "shape": "a free-standing (001) film with both faces ending in Ni that, as cut, lies 0.64 Å above the next layer, of Si", "atoms_in_the_bare_cut's_repeat": "Ni8Si4", "nominal_thickness_nm_at_r²SCAN's_lattice": 0.7, "series": ["The (001) films of Ni2Si (δ phase) with both faces ending in Ni that, as cut, lies 0.64 Å above the next layer, of Si", "Conductors' bare films of about 0.7 nm in thickness"], "about": "The ballistic conductance counts the channels that are open along the current, with the atoms at rest. It's the most that this perfect periodic structure could pass, with ideal contacts, and isn't a resistivity: a real line conducts far less once it's longer than a mean free path, and roughness can scatter its surface's states most.", "method": "Plane-wave PAW DFT in VASP, in r²SCAN, PBEsol and RPBE, at 450 eV, with the datasets Si and Ni, about 15 Å of vacuum and no dipole correction. The structure is r²SCAN's, and in PBEsol and RPBE it's scaled evenly to that method's own bulk volume, without being relaxed again. The self-consistent run, which gives the work function, has a Gaussian smearing of 0.06 eV, and k-points that span 60 Å or more. In its fixed potential we took the bands and their slopes at 1010 k-points in r²SCAN, on a mesh that is 3 times as fine near the Fermi level. Our own script then continued each level linearly across its cell of that mesh, found the chemical potential at 300 K, and averaged the number of open channels over the electrons' energies. The bulk's values are calculated likewise, along the same direction. The nominal thickness is that of a layer that holds the conductor's atoms at the bulk's mean volume for an atom. The excess energy is at 0 K, over as much of the bulk crystal as its atoms make. 1 fΩ m² is 10⁻¹⁵ Ω m², and one quantum is 77.5 µS.", "structure_found_by": "It's a flat cut through the crystal. It keeps r²SCAN's bulk lattice along its plane, in the shortest repeat. PBEsol relaxed all its atoms, both as cut and from a shaken start with no symmetry. The shaken one ended no lower, to within 5 meV, so r²SCAN then relaxed the other. Longer repeats and other packings weren't searched, so it needn't be the lowest form, and a real film might reconstruct or break up. r²SCAN's relaxation has 0.1 eV of smearing, and k-points that span 40 Å or more. With those it also tried a start with parallel moments and one with mixed signs. No moment of 0.1 μB stayed that lowers the cell by 3 meV, so the final runs start with no spin.", "tests": "Our sums gave free electrons' exact conductance within 1% in one, two and three dimensions, but they can miscount at a node or a small gap, usually upwards, unless the mesh there is very fine. Several metals' bulk conductances are within about 1% of those that a second code, our DFT code, gave by another method, and CoSi's and CuAl2's within 3%. A finer mesh moved most tested bulks' by at most about 1%. In seven films, of Cu, Ru, Mo, NiAl, MoP, CoSi and NbAs, a cutoff of 600 eV, 5 Å more vacuum, denser k-points or a finer mesh for the bands moved r²SCAN's conductance by at most 1.1%, its excess energy by 0.4% and its work function by 0.03 eV (0.7%). ", "lab_check": "The conductance hasn't been checked against measurements. The work functions missed our check, on 24 clean faces of ten elements, in films of 1.5 nm or more, against Derry, Kern and Worth's recommended values (as arXiv:1902.07811 quotes them). On average r²SCAN's were 0.28 eV (5.9%) off, PBEsol's 0.20 eV (4.2%) and RPBE's 0.41 eV (8.7%), mostly too low, where our mark was 5%. Their changes between faces were 38 to 43% off, against a mark of 35%, though about 89% had the right sign.", "results": {"r²SCAN": {"ballistic_conductance_along": {"[010]": {"in_quanta_of_2e2_over_h_per_nm_of_width": 5.44, "per_area_of_the_cross_section_per_fOhm_m2": 0.602, "the_bulk's_per_fOhm_m2": 0.651, "over_the_bulk's": 0.925, "quanta_with_the_chemical_potential_shifted_by_eV": {"-0.2": 5.85, "-0.1": 5.53, "+0.1": 5.98, "+0.2": 6.74}, "conductivity_over_the_bulk's_if_all_states_had_one_lifetime": 0.882}, "[100]": {"in_quanta_of_2e2_over_h_per_nm_of_width": 6.03, "per_area_of_the_cross_section_per_fOhm_m2": 0.667, "the_bulk's_per_fOhm_m2": 0.68, "over_the_bulk's": 0.98, "quanta_with_the_chemical_potential_shifted_by_eV": {"-0.2": 6.48, "-0.1": 6.54, "+0.1": 6.01, "+0.2": 6.35}, "conductivity_over_the_bulk's_if_all_states_had_one_lifetime": 0.94}}, "density_of_states_at_the_chemical_potential_per_eV_and_atom_of_the_conductor": 0.448, "the_bulk's_density_of_states": 0.499, "work_function_eV": 4.75, "excess_energy_eV_per_atom": 0.416, "excess_energy_per_nominal_surface_J_m2": 2.19}, "PBEsol": {"lengths_scaled_by": 0.9987, "ballistic_conductance_along": {"[010]": {"in_quanta_of_2e2_over_h_per_nm_of_width": 5.62, "per_area_of_the_cross_section_per_fOhm_m2": 0.622, "the_bulk's_per_fOhm_m2": 0.66, "over_the_bulk's": 0.941, "quanta_with_the_chemical_potential_shifted_by_eV": {"-0.2": 5.96, "-0.1": 5.71, "+0.1": 6.16, "+0.2": 7.04}, "conductivity_over_the_bulk's_if_all_states_had_one_lifetime": 0.884}, "[100]": {"in_quanta_of_2e2_over_h_per_nm_of_width": 6.17, "per_area_of_the_cross_section_per_fOhm_m2": 0.683, "the_bulk's_per_fOhm_m2": 0.686, "over_the_bulk's": 0.997, "quanta_with_the_chemical_potential_shifted_by_eV": {"-0.2": 6.39, "-0.1": 6.81, "+0.1": 6.17, "+0.2": 6.61}, "conductivity_over_the_bulk's_if_all_states_had_one_lifetime": 0.964}}, "density_of_states_at_the_chemical_potential_per_eV_and_atom_of_the_conductor": 0.478, "the_bulk's_density_of_states": 0.523, "work_function_eV": 4.81, "excess_energy_eV_per_atom": 0.441, "excess_energy_per_nominal_surface_J_m2": 2.33}, "RPBE": {"lengths_scaled_by": 1.0194, "ballistic_conductance_along": {"[010]": {"in_quanta_of_2e2_over_h_per_nm_of_width": 5.66, "per_area_of_the_cross_section_per_fOhm_m2": 0.614, "the_bulk's_per_fOhm_m2": 0.645, "over_the_bulk's": 0.952, "quanta_with_the_chemical_potential_shifted_by_eV": {"-0.2": 5.84, "-0.1": 5.78, "+0.1": 6.28, "+0.2": 7.31}, "conductivity_over_the_bulk's_if_all_states_had_one_lifetime": 0.894}, "[100]": {"in_quanta_of_2e2_over_h_per_nm_of_width": 6.07, "per_area_of_the_cross_section_per_fOhm_m2": 0.659, "the_bulk's_per_fOhm_m2": 0.659, "over_the_bulk's": 1.0, "quanta_with_the_chemical_potential_shifted_by_eV": {"-0.2": 5.95, "-0.1": 6.56, "+0.1": 6.29, "+0.2": 6.7}, "conductivity_over_the_bulk's_if_all_states_had_one_lifetime": 0.968}}, "density_of_states_at_the_chemical_potential_per_eV_and_atom_of_the_conductor": 0.52, "the_bulk's_density_of_states": 0.561, "work_function_eV": 4.56, "excess_energy_eV_per_atom": 0.342, "excess_energy_per_nominal_surface_J_m2": 1.73}}, "agreement_on_the_conductance_per_area": {"[010]": {"range_across_methods_as_percent_of_their_mean": 3, "it_is": "below the bulk's in every method"}, "[100]": {"range_across_methods_as_percent_of_their_mean": 4, "it_is": "within 3% of the bulk's in at least one method"}}, "inside_the_film": {"about": "In r²SCAN. The shares of the conductance along [010] weigh each state by its projections on the atoms' spheres, which favour d orbitals.", "layers": 12, "spacings_of_the_top_layers_in_the_bulk_and_here_A": [[0.642, 0.423], [0.381, 0.398], [0.841, 0.811]], "percent_of_the_conductance_by_layer_from_the_top": [["Ni", 12.7], ["Si", 1.8], ["Ni", 12.3], ["Ni", 10.4], ["Si", 1.9], ["Ni", 10.9], ["Ni", 10.9], ["Si", 1.9], ["Ni", 10.4], ["Ni", 12.3], ["Si", 1.9], ["Ni", 12.7]]}, "structure_in_r²SCAN": {"repeat_A": [[3.6987, 0.0, 0.0], [0.0, 4.9354, 0.0]], "currents'_directions": {"[010]": [1.0, 0.0, 0.0], "[100]": [0.0, -1.0, 0.0]}, "atoms_A": [["Ni", 2.774, 2.232, 7.694], ["Si", 4.623, 3.446, 8.117], ["Ni", 4.623, 0.801, 8.515], ["Ni", 2.774, 4.15, 9.326], ["Si", 2.774, 1.438, 9.779], ["Ni", 4.623, 2.739, 10.424], ["Ni", 4.623, 0.271, 10.976], ["Si", 2.774, 3.906, 11.621], ["Ni", 2.774, 1.682, 12.074], ["Ni", 4.623, 3.269, 12.885], ["Si", 4.623, 0.979, 13.283], ["Ni", 2.774, -0.236, 13.706]]}, "run_times": ["r²SCAN relaxation of a bulk crystal, in VASP, 2 runs (12 atoms): 238 to 908 s each on 16 vCPUs (AMD EPYC, Intel Xeon).", "r²SCAN bands of a bulk crystal, in VASP (12 atoms): 1,450 s on 32 vCPUs (AMD EPYC).", "PBEsol relaxation of a bulk crystal, in VASP, 2 runs (12 atoms): 142 to 375 s each on 16 vCPUs (AMD EPYC, Intel Xeon).", "PBEsol bands of a bulk crystal, in VASP (12 atoms): 444 s on 32 vCPUs (AMD EPYC).", "RPBE relaxation of a bulk crystal, in VASP, which ended unfinished (12 atoms): 739 s on 16 vCPUs (Intel Xeon).", "RPBE relaxation of a bulk crystal, in VASP (12 atoms): 558 s on 16 vCPUs (AMD EPYC).", "RPBE bands of a bulk crystal, in VASP (12 atoms): 867 s on 32 vCPUs (AMD EPYC).", "PBEsol relaxation of a film, in VASP, 2 runs (12 atoms): 300 to 547 s each on 16 vCPUs (AMD EPYC, Intel Xeon).", "r²SCAN relaxation of a film, in VASP (12 atoms): 377 s on 16 vCPUs (AMD EPYC).", "r²SCAN single point of a film, in VASP, 2 runs (12 atoms): 662 to 962 s each on 16 vCPUs (AMD EPYC).", "r²SCAN bands of a film, in VASP (12 atoms): 7,597 s on 16 vCPUs (AMD EPYC).", "r²SCAN single point of a bulk crystal, in VASP (12 atoms): 1,030 s on 16 vCPUs (AMD EPYC).", "PBEsol bands of a film, in VASP (12 atoms): 4,369 s on 16 vCPUs (Intel Xeon).", "PBEsol single point of a bulk crystal, in VASP (12 atoms): 238 s on 16 vCPUs (AMD EPYC).", "RPBE bands of a film, in VASP (12 atoms): 4,306 s on 16 vCPUs (Intel Xeon).", "RPBE single point of a bulk crystal, in VASP (12 atoms): 512 s on 16 vCPUs (AMD EPYC)."]}